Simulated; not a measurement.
{"material": "Zn₀.₂₅Cd₀.₇₅S₀.₈₁₂₅Se₀.₁₈₇₅/In₀.₉₃₇₅Al₀.₀₆₂₅P on InP(110)", "family": "junctions between semiconductors of different families", "design": {"substrate": "InP", "face": "110", "first": "Zn0.25Cd0.75S0.8125Se0.1875", "second": "In0.9375Al0.0625P"}, "junction": "Zn₀.₂₅Cd₀.₇₅S₀.₈₁₂₅Se₀.₁₈₇₅/In₀.₉₃₇₅Al₀.₀₆₂₅P on InP(110)", "substrate": "InP", "face": "110", "method": "VASP. Each layer is strained to the substrate's lattice and relaxed in r²SCAN+rVV10. Its band edges are HSE06's, plus the shift that spin–orbit coupling gives the valence edge in r²SCAN. A superlattice of the two, relaxed in r²SCAN, lines them up. An alloy's conduction edge is the centre of its lowest unfolded valley. Its valence edge comes from the centre of its cell's three top levels, split again by the standard three-band formula, with its parents' calculated splitting under this strain and the cell's own strength of spin–orbit coupling.", "check_against_measurements": {"summary": "Against 14 measured junctions between families, the barrier for holes missed by 0.38 eV on average and by up to 0.75. Ten have germanium or its tin alloy as one side, six of them from one laboratory, and all ten steps came out too large in size. Only two join a III–V to a II–VI, and both came out about 0.2 eV too small. The other two, with silicon and copper chloride, came out 0.6 eV too small, and silicon-rich layers were left out of these rules after that was seen. Ten were measured on (001), where the offset depends on the interface's make-up, and all were calculated on (110). Barriers for electrons missed by 0.34 on average, their changes were no better than predicting none, and the gaps weren't scored.", "properties": {"barrier for holes": {"bar": "missed, with values 0.38 eV off on average against a bar of 0.34, though its error in a change is 0.17 where predicting no change has 0.49", "least_change_taken_as_resolved": "0.65 eV"}}, "failed": {"barrier for electrons": "an error in a change of 0.34 eV, against a bar of 0.17 and 0.33 for predicting no change"}}, "limits": "The atoms are at rest and the interfaces abrupt. Each layer is taken as coherent and uniform, whether or not it could be grown so. This method's gaps are mostly too small, by up to about 0.3 eV in cubic III–V compounds, 0.5 in cubic II–VI ones and 0.9 in ZnO, so it can close a narrow gap that is really open. Real interfaces between families mix and dope each other, which is left out. Against the centre of the top levels in cells of 256 atoms, in r²SCAN without spin–orbit coupling, an alloy's valence edge was mostly within 0.04 eV, but up to 0.12 too low in alloys of very unlike anions, whose highest, partly localised level lay up to 0.18 above it. The small cell also mixes the valleys, so the conduction edge can lie 0.3 eV above the cell's lowest level, and is then uncertain by about 0.1.", "definition": "A barrier is the step in energy that a carrier meets in passing from the first layer into the second, as the mean of the superlattice's two interfaces. For electrons it is the second layer's conduction edge less the first's, and for holes the first layer's valence edge less the second's.", "barriers_eV": {"HSE06": {"electrons": 0.26, "holes": -0.772}, "HSE06 with spin–orbit coupling": {"electrons": 0.26, "holes": -0.769}}, "alignment_as_calculated": "of type II, with electrons in the first layer and holes in the second, whose edges lie 1.21 eV apart, though its smaller barrier is near enough to zero for the method's error to change the type", "first_layer": {"material": "Zn0.25Cd0.75S0.8125Se0.1875", "cell": "one special quasirandom structure of 32 atoms", "unstrained_a_by_Vegards_law_A": 5.788, "mean_strain_in_plane_percent": 1.68, "strain_along_growth_axis_percent": -1.61, "mean_tensile_stress_in_plane_GPa": 1.8, "mean_bond_lengths_A": {"Cd–S": 2.552, "Cd–Se": 2.637, "Zn–S": 2.381, "Zn–Se": 2.469}, "band_gap_eV": {"HSE06": 1.996, "HSE06 with spin–orbit coupling": 1.976}, "HSE06_valleys_above_conduction_edge_eV": {"Γ": [0.0], "L": [1.72, 1.74, 1.92, 1.91], "X": [2.2, 2.2, 2.12], "Δ": [2.31, 2.32, 2.28]}, "splitting_of_top_two_valence_bands_from_its_parents_under_this_strain_eV": 0.117, "small_cells_own_highest_level_above_the_valence_edge_eV": 0.008, "structure_before_relaxing": {"cell_A": [[8.323, 0.0, 0.0], [0.0, 11.77, 0.0], [0.0, 0.0, 8.104]], "symbols": ["Zn", "S", "Zn", "Se", "Cd", "S", "Cd", "S", "Zn", "S", "Cd", "S", "Cd", "S", "Cd", "S", "Zn", "S", "Cd", "S", "Cd", "Se", "Cd", "S", "Cd", "S", "Cd", "S", "Cd", "Se", "Cd", "S"], "positions_A": [[0.0, 0.0, 1.013], [0.0, 1.471, 3.039], [2.081, 2.942, 3.039], [2.081, 4.414, 1.013], [0.0, 0.0, 5.065], [0.0, 1.471, 7.091], [2.081, 2.942, 7.091], [2.081, 4.414, 5.065], [0.0, 5.885, 1.013], [0.0, 7.356, 3.039], [2.081, 8.828, 3.039], [2.081, 10.299, 1.013], [0.0, 5.885, 5.065], [0.0, 7.356, 7.091], [2.081, 8.828, 7.091], [2.081, 10.299, 5.065], [4.161, 0.0, 1.013], [4.161, 1.471, 3.039], [6.242, 2.942, 3.039], [6.242, 4.414, 1.013], [4.161, 0.0, 5.065], [4.161, 1.471, 7.091], [6.242, 2.942, 7.091], [6.242, 4.414, 5.065], [4.161, 5.885, 1.013], [4.161, 7.356, 3.039], [6.242, 8.828, 3.039], [6.242, 10.299, 1.013], [4.161, 5.885, 5.065], [4.161, 7.356, 7.091], [6.242, 8.828, 7.091], [6.242, 10.299, 5.065]]}, "structure_after_relaxing": {"cell_A": [[8.323, 0.0, 0.0], [0.0, 11.77, 0.0], [0.0, 0.0, 8.053]], "symbols": ["Zn", "S", "Zn", "Se", "Cd", "S", "Cd", "S", "Zn", "S", "Cd", "S", "Cd", "S", "Cd", "S", "Zn", "S", "Cd", "S", "Cd", "Se", "Cd", "S", "Cd", "S", "Cd", "S", "Cd", "Se", "Cd", "S"], "positions_A": [[0.027, 0.049, 1.057], [0.111, 1.48, 2.925], [2.051, 2.84, 3.008], [1.952, 4.432, 1.119], [0.014, 0.013, 5.002], [-0.007, 1.353, 7.16], [2.013, 2.887, 7.041], [2.051, 4.26, 4.896], [-0.039, 5.921, 1.023], [-0.01, 7.312, 2.908], [2.051, 8.817, 2.94], [2.063, 10.533, 1.041], [0.019, 5.847, 5.011], [-0.006, 7.288, 7.155], [1.996, 8.889, 7.139], [2.047, 10.276, 5.016], [4.132, 0.004, 1.085], [4.045, 1.509, 2.908], [6.261, 2.851, 2.959], [6.393, 4.521, 1.032], [4.141, -0.058, 4.938], [4.184, 1.403, 7.134], [6.331, 2.936, 7.104], [6.261, 4.362, 5.009], [4.205, 5.813, 1.058], [4.167, 7.412, 3.019], [6.27, 8.842, 2.956], [6.259, 10.576, 1.068], [4.13, 5.759, 4.955], [4.167, 7.4, 7.028], [6.325, 8.93, 7.143], [6.27, 10.32, 5.014]]}}, "second_layer": {"material": "In0.9375Al0.0625P", "cell": "one special quasirandom structure of 32 atoms", "unstrained_a_by_Vegards_law_A": 5.859, "mean_strain_in_plane_percent": 0.44, "strain_along_growth_axis_percent": -0.36, "mean_tensile_stress_in_plane_GPa": 0.7, "mean_bond_lengths_A": {"Al–P": 2.404, "In–P": 2.551}, "band_gap_eV": {"HSE06": 1.484, "HSE06 with spin–orbit coupling": 1.468}, "HSE06_valleys_above_conduction_edge_eV": {"Γ": [0.0], "L": [0.7, 0.7, 0.78, 0.78], "X": [0.87, 0.87, 0.86], "Δ": [0.92, 0.92, 0.93]}, "splitting_of_top_two_valence_bands_from_its_parents_under_this_strain_eV": 0.035, "small_cells_own_highest_level_above_the_valence_edge_eV": 0.005, "structure_before_relaxing": {"cell_A": [[8.323, 0.0, 0.0], [0.0, 11.77, 0.0], [0.0, 0.0, 8.264]], "symbols": ["In", "P", "In", "P", "In", "P", "In", "P", "In", "P", "In", "P", "In", "P", "In", "P", "In", "P", "In", "P", "In", "P", "In", "P", "In", "P", "In", "P", "In", "P", "Al", "P"], "positions_A": [[0.0, 0.0, 1.033], [0.0, 1.471, 3.099], [2.081, 2.942, 3.099], [2.081, 4.414, 1.033], [0.0, 0.0, 5.165], [0.0, 1.471, 7.231], [2.081, 2.942, 7.231], [2.081, 4.414, 5.165], [0.0, 5.885, 1.033], [0.0, 7.356, 3.099], [2.081, 8.828, 3.099], [2.081, 10.299, 1.033], [0.0, 5.885, 5.165], [0.0, 7.356, 7.231], [2.081, 8.828, 7.231], [2.081, 10.299, 5.165], [4.161, 0.0, 1.033], [4.161, 1.471, 3.099], [6.242, 2.942, 3.099], [6.242, 4.414, 1.033], [4.161, 0.0, 5.165], [4.161, 1.471, 7.231], [6.242, 2.942, 7.231], [6.242, 4.414, 5.165], [4.161, 5.885, 1.033], [4.161, 7.356, 3.099], [6.242, 8.828, 3.099], [6.242, 10.299, 1.033], [4.161, 5.885, 5.165], [4.161, 7.356, 7.231], [6.242, 8.828, 7.231], [6.242, 10.299, 5.165]]}, "structure_after_relaxing": {"cell_A": [[8.323, 0.0, 0.0], [0.0, 11.77, 0.0], [0.0, 0.0, 8.256]], "symbols": ["In", "P", "In", "P", "In", "P", "In", "P", "In", "P", "In", "P", "In", "P", "In", "P", "In", "P", "In", "P", "In", "P", "In", "P", "In", "P", "In", "P", "In", "P", "Al", "P"], "positions_A": [[-0.021, -0.033, 1.015], [-0.01, 1.446, 3.096], [2.081, 2.939, 3.096], [2.081, 4.446, 1.022], [-0.021, -0.033, 5.177], [-0.0, 1.474, 7.224], [2.081, 2.944, 7.224], [2.081, 4.446, 5.17], [-0.017, 5.911, 1.01], [0.0, 7.362, 3.096], [2.081, 8.823, 3.096], [2.081, 10.301, 1.032], [-0.017, 5.911, 5.182], [-0.104, 7.453, 7.224], [2.081, 8.821, 7.224], [2.081, 10.301, 5.16], [4.182, -0.033, 1.015], [4.171, 1.446, 3.096], [6.242, 2.933, 3.096], [6.242, 4.418, 1.032], [4.182, -0.033, 5.177], [4.162, 1.474, 7.224], [6.242, 2.938, 7.224], [6.242, 4.418, 5.16], [4.179, 5.911, 1.01], [4.161, 7.362, 3.096], [6.242, 8.826, 3.096], [6.242, 10.21, 0.929], [4.179, 5.911, 5.182], [4.265, 7.453, 7.224], [6.242, 8.826, 7.224], [6.242, 10.21, 5.263]]}}, "superlattice_before_relaxing": {"cell_A": [[8.323, 0.0, 0.0], [0.0, 11.77, 0.0], [0.0, 0.0, 32.619]], "symbols": ["Zn", "S", "Zn", "Se", "Cd", "S", "Cd", "S", "Zn", "S", "Cd", "S", "Cd", "S", "Cd", "S", "Zn", "S", "Cd", "S", "Cd", "Se", "Cd", "S", "Cd", "S", "Cd", "S", "Cd", "Se", "Cd", "S", "Zn", "S", "Zn", "Se", "Cd", "S", "Cd", "S", "Zn", "S", "Cd", "S", "Cd", "S", "Cd", "S", "Zn", "S", "Cd", "S", "Cd", "Se", "Cd", "S", "Cd", "S", "Cd", "S", "Cd", "Se", "Cd", "S", "In", "P", "In", "P", "In", "P", "In", "P", "In", "P", "In", "P", "In", "P", "In", "P", "In", "P", "In", "P", "In", "P", "In", "P", "In", "P", "In", "P", "In", "P", "Al", "P", "In", "P", "In", "P", "In", "P", "In", "P", "In", "P", "In", "P", "In", "P", "In", "P", "In", "P", "In", "P", "In", "P", "In", "P", "In", "P", "In", "P", "In", "P", "Al", "P"], "positions_A": [[0.027, 0.049, 1.057], [0.111, 1.48, 2.925], [2.051, 2.84, 3.008], [1.952, 4.432, 1.119], [0.014, 0.013, 5.002], [8.316, 1.353, 7.16], [2.013, 2.887, 7.041], [2.051, 4.26, 4.896], [8.283, 5.921, 1.023], [8.313, 7.312, 2.908], [2.051, 8.817, 2.94], [2.063, 10.533, 1.041], [0.019, 5.847, 5.011], [8.316, 7.288, 7.155], [1.996, 8.889, 7.139], [2.047, 10.276, 5.016], [4.132, 0.004, 1.085], [4.045, 1.509, 2.908], [6.261, 2.851, 2.959], [6.393, 4.521, 1.032], [4.141, 11.712, 4.938], [4.184, 1.403, 7.134], [6.331, 2.936, 7.104], [6.261, 4.362, 5.009], [4.205, 5.813, 1.058], [4.167, 7.412, 3.019], [6.27, 8.842, 2.956], [6.259, 10.576, 1.068], [4.13, 5.759, 4.955], [4.167, 7.4, 7.028], [6.325, 8.93, 7.143], [6.27, 10.32, 5.014], [0.027, 0.049, 9.11], [0.111, 1.48, 10.978], [2.051, 2.84, 11.061], [1.952, 4.432, 9.172], [0.014, 0.013, 13.055], [8.316, 1.353, 15.213], [2.013, 2.887, 15.094], [2.051, 4.26, 12.95], [8.283, 5.921, 9.077], [8.313, 7.312, 10.961], [2.051, 8.817, 10.994], [2.063, 10.533, 9.095], [0.019, 5.847, 13.064], [8.316, 7.288, 15.208], [1.996, 8.889, 15.192], [2.047, 10.276, 13.069], [4.132, 0.004, 9.138], [4.045, 1.509, 10.961], [6.261, 2.851, 11.013], [6.393, 4.521, 9.085], [4.141, 11.712, 12.991], [4.184, 1.403, 15.187], [6.331, 2.936, 15.157], [6.261, 4.362, 13.062], [4.205, 5.813, 9.112], [4.167, 7.412, 11.072], [6.27, 8.842, 11.01], [6.259, 10.576, 9.121], [4.13, 5.759, 13.009], [4.167, 7.4, 15.081], [6.325, 8.93, 15.197], [6.27, 10.32, 13.068], [8.302, 11.737, 17.122], [8.313, 1.446, 19.203], [2.081, 2.939, 19.203], [2.081, 4.446, 17.128], [8.302, 11.737, 21.284], [8.322, 1.474, 23.331], [2.081, 2.944, 23.331], [2.081, 4.446, 21.277], [8.305, 5.911, 17.117], [0.0, 7.362, 19.203], [2.081, 8.823, 19.203], [2.081, 10.301, 17.138], [8.305, 5.911, 21.288], [8.219, 7.453, 23.331], [2.081, 8.821, 23.331], [2.081, 10.301, 21.267], [4.182, 11.737, 17.122], [4.171, 1.446, 19.203], [6.242, 2.933, 19.203], [6.242, 4.418, 17.138], [4.182, 11.737, 21.284], [4.162, 1.474, 23.331], [6.242, 2.938, 23.331], [6.242, 4.418, 21.267], [4.179, 5.911, 17.117], [4.161, 7.362, 19.203], [6.242, 8.826, 19.203], [6.242, 10.21, 17.036], [4.179, 5.911, 21.288], [4.265, 7.453, 23.331], [6.242, 8.826, 23.331], [6.242, 10.21, 21.369], [8.302, 11.737, 25.378], [8.313, 1.446, 27.459], [2.081, 2.939, 27.459], [2.081, 4.446, 25.385], [8.302, 11.737, 29.54], [8.322, 1.474, 31.587], [2.081, 2.944, 31.587], [2.081, 4.446, 29.533], [8.305, 5.911, 25.373], [0.0, 7.362, 27.459], [2.081, 8.823, 27.459], [2.081, 10.301, 25.395], [8.305, 5.911, 29.545], [8.219, 7.453, 31.587], [2.081, 8.821, 31.587], [2.081, 10.301, 29.523], [4.182, 11.737, 25.378], [4.171, 1.446, 27.459], [6.242, 2.933, 27.459], [6.242, 4.418, 25.395], [4.182, 11.737, 29.54], [4.162, 1.474, 31.587], [6.242, 2.938, 31.587], [6.242, 4.418, 29.523], [4.179, 5.911, 25.373], [4.161, 7.362, 27.459], [6.242, 8.826, 27.459], [6.242, 10.21, 25.292], [4.179, 5.911, 29.545], [4.265, 7.453, 31.587], [6.242, 8.826, 31.587], [6.242, 10.21, 29.626]]}, "superlattice_after_relaxing": {"cell_A": [[8.323, 0.0, 0.0], [0.0, 11.77, 0.0], [0.0, 0.0, 32.619]], "symbols": ["Zn", "S", "Zn", "Se", "Cd", "S", "Cd", "S", "Zn", "S", "Cd", "S", "Cd", "S", "Cd", "S", "Zn", "S", "Cd", "S", "Cd", "Se", "Cd", "S", "Cd", "S", "Cd", "S", "Cd", "Se", "Cd", "S", "Zn", "S", "Zn", "Se", "Cd", "S", "Cd", "S", "Zn", "S", "Cd", "S", "Cd", "S", "Cd", "S", "Zn", "S", "Cd", "S", "Cd", "Se", "Cd", "S", "Cd", "S", "Cd", "S", "Cd", "Se", "Cd", "S", "In", "P", "In", "P", "In", "P", "In", "P", "In", "P", "In", "P", "In", "P", "In", "P", "In", "P", "In", "P", "In", "P", "In", "P", "In", "P", "In", "P", "In", "P", "Al", "P", "In", "P", "In", "P", "In", "P", "In", "P", "In", "P", "In", "P", "In", "P", "In", "P", "In", "P", "In", "P", "In", "P", "In", "P", "In", "P", "In", "P", "In", "P", "Al", "P"], "positions_A": [[0.034, 0.013, 0.909], [0.101, 1.384, 2.847], [2.05, 2.753, 2.931], [1.965, 4.441, 1.089], [0.014, -0.057, 4.94], [8.316, 1.268, 7.103], [2.016, 2.801, 6.985], [2.046, 4.16, 4.829], [8.239, 5.954, 0.924], [8.306, 7.238, 2.894], [2.048, 8.737, 2.895], [2.079, 10.46, 0.977], [0.019, 5.754, 4.969], [8.315, 7.207, 7.096], [2.001, 8.8, 7.068], [2.043, 10.206, 4.956], [4.125, 0.024, 0.908], [4.049, 1.416, 2.837], [6.254, 2.772, 2.898], [6.358, 4.476, 0.979], [4.137, 11.635, 4.873], [4.185, 1.315, 7.074], [6.329, 2.852, 7.046], [6.26, 4.273, 4.947], [4.213, 5.916, 0.88], [4.16, 7.335, 2.988], [6.259, 8.758, 2.852], [6.242, 10.406, 0.84], [4.124, 5.664, 4.9], [4.17, 7.309, 6.973], [6.321, 8.851, 7.039], [6.269, 10.247, 4.901], [0.028, -0.056, 9.038], [0.111, 1.371, 10.909], [2.049, 2.736, 10.988], [1.955, 4.349, 9.113], [0.018, -0.07, 13.012], [8.322, 1.39, 15.112], [2.023, 2.973, 15.145], [2.051, 4.155, 12.872], [8.283, 5.835, 9.014], [8.312, 7.239, 10.883], [2.056, 8.735, 10.933], [2.068, 10.438, 9.026], [0.024, 5.727, 12.941], [8.324, 7.224, 15.049], [2.014, 8.826, 15.162], [2.048, 10.187, 13.012], [4.135, -0.09, 9.071], [4.048, 1.411, 10.89], [6.265, 2.748, 10.942], [6.392, 4.436, 9.026], [4.136, 11.618, 12.922], [4.164, 1.399, 15.067], [6.302, 2.971, 15.17], [6.264, 4.264, 12.978], [4.208, 5.739, 9.072], [4.172, 7.331, 11.043], [6.27, 8.772, 10.953], [6.258, 10.476, 9.038], [4.128, 5.637, 12.945], [4.157, 7.253, 15.053], [6.306, 8.836, 15.164], [6.267, 10.236, 13.023], [8.321, 11.789, 17.259], [8.318, 1.545, 19.285], [2.077, 3.025, 19.291], [2.065, 4.447, 17.184], [8.303, 11.809, 21.35], [8.324, 1.556, 23.389], [2.082, 3.025, 23.398], [2.084, 4.54, 21.354], [8.323, 5.903, 17.241], [0.001, 7.446, 19.252], [2.077, 8.912, 19.254], [2.064, 10.341, 17.17], [8.304, 5.996, 21.35], [8.219, 7.538, 23.397], [2.081, 8.907, 23.396], [2.084, 10.378, 21.328], [4.162, 11.739, 17.28], [4.166, 1.541, 19.281], [6.244, 3.02, 19.268], [6.255, 4.46, 17.189], [4.183, 11.819, 21.356], [4.163, 1.557, 23.401], [6.244, 3.021, 23.394], [6.24, 4.505, 21.334], [4.158, 5.857, 17.285], [4.16, 7.447, 19.259], [6.246, 8.91, 19.307], [6.258, 10.33, 17.205], [4.181, 6.005, 21.354], [4.268, 7.545, 23.394], [6.245, 8.914, 23.415], [6.241, 10.292, 21.465], [8.305, 11.827, 25.443], [8.319, 1.553, 27.512], [2.088, 3.045, 27.527], [2.083, 4.532, 25.445], [8.302, 11.823, 29.572], [8.322, 1.446, 31.683], [2.072, 2.898, 31.564], [2.084, 4.538, 29.619], [8.309, 5.994, 25.442], [0.006, 7.43, 27.539], [2.084, 8.898, 27.515], [2.081, 10.387, 25.459], [8.303, 6.014, 29.659], [8.2, 7.503, 31.746], [2.057, 8.866, 31.588], [2.08, 10.392, 29.566], [4.184, 11.824, 25.452], [4.172, 1.54, 27.53], [6.242, 3.029, 27.521], [6.245, 4.505, 25.454], [4.195, 11.819, 29.607], [4.176, 1.483, 31.702], [6.267, 2.923, 31.578], [6.244, 4.505, 29.599], [4.18, 5.991, 25.422], [4.162, 7.433, 27.505], [6.245, 8.89, 27.514], [6.246, 10.298, 25.369], [4.185, 6.019, 29.616], [4.28, 7.597, 31.619], [6.26, 8.945, 31.62], [6.256, 10.296, 29.653]]}, "run_times": ["r²SCAN+rVV10 relaxation of a strained layer in VASP, 2 runs (32 atoms): 1,251 to 2,095 s each on 16 vCPUs (AMD EPYC).", "r²SCAN and HSE06 levels of a strained layer in VASP, 2 runs (32 atoms): 1,855 to 2,985 s each on 16 vCPUs (AMD EPYC, Intel Xeon).", "r²SCAN levels of a strained layer, without and with spin–orbit coupling, in VASP, 2 runs (32 atoms): 493 to 1,370 s each on 16 vCPUs (AMD EPYC).", "r²SCAN relaxation of the superlattice in VASP (128 atoms): 4,783 s on 60 vCPUs (AMD EPYC)."]}